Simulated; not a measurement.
{"formula": "MgMnV4O12", "space_group": "C2", "property": "Bader charges", "method": {"name": "r²SCAN+U (U = 1.7 eV on Mn and 1 eV on V), with Bader's analysis of the density", "program": "our DFT code", "known_error": "In our tests on over 100 crystals, our DFT code's and VASP's mean charges of an element differed by 0.01 e in the median, and by about 0.3 e at most, in perchlorates, where our DFT code's match a calculation with all the electrons."}, "notes": ["Sites are numbered by element in the order of the structure's list, and are given only where an element's atoms differ by 0.05 e or more.", "A Bader charge is not an oxidation state: in a salt it's usually smaller, and in an alloy it also counts how the atoms share the space.", "Our own script averages the atoms' charges, and gives any maximum of the density on a bond between two like atoms of a non-metal or metalloid to those atoms.", "The remaining notes are on the crystal's structure and ground state.", "In our tests on oxides of divalent Mn or Ni, the gap in r²SCAN with a U was mostly too narrow, by up to 1.8 eV.", "r²SCAN+U can choose the wrong magnetic order, or give one to a crystal that really has none."], "caution": "The crystal's structure or ground state is in some doubt; see the notes after the results.", "structure": {"cell": {"a": 10.678, "b": 8.428, "c": 5.832, "beta": 112.27}, "sites": [["Mg", "2a", 0, -0.0043, 0], ["Mn", "2b", 0, 0.1985, 0.5], ["V", "4c", 0.203, 0.8515, 0.4601], ["V", "4c", 0.2067, 0.6549, 0.9693], ["O", "4c", 0.122, 0.1315, 0.8912], ["O", "4c", 0.1248, 0.0293, 0.4031], ["O", "4c", 0.1332, 0.3661, 0.4525], ["O", "4c", 0.1361, 0.7798, 0.1471], ["O", "4c", 0.143, 0.4827, 0.9453], ["O", "4c", 0.1536, 0.7406, 0.6678]], "relaxed_in": "r²SCAN+U (U = 1.7 eV on Mn and 1 eV on V)", "starting_structure": "a calculated one from the Materials Project"}, "values": {"mean_charges_e": {"Mg": 1.78, "Mn": 1.67, "V": 2.28, "O": -1.05}, "charges_of_unlike_sites_e": {"O1": -1.18, "O2": -1.13, "O3": -0.93, "O4": -1.18, "O5": -0.79, "O6": -1.07}, "mean_basin_volumes_Å3": {"Mg": 5.2, "Mn": 9.9, "V": 7.5, "O": 16.4}}, "ground_state": {"method": "r²SCAN+U", "program": "our DFT code", "energy_above_hull_meV_per_atom": 81, "magnetic_order": "ferromagnetic", "kind_of_order_is_decided_in_this_method": false}, "notes_on_the_results": {"notes": ["The remaining notes are on the crystal's structure and ground state.", "Another structure of this formula, one from the Materials Project in space group C2 too but with its atoms arranged differently, lies 81 meV per atom below the crystal.", "The magnetic order is undecided, since the lowest states are too close to rank with confidence."]}, "run_times": {"this_property": ["Our DFT code, r²SCAN+U single point with Bader charges (18 atoms, 192 k-points, spin-polarised): 54 s on 16 vCPUs (AMD EPYC)."]}}